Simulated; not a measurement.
{"formula": "RbBiF6", "space_group": "R-3", "property": "Seebeck coefficient against doping and temperature", "of": {"carriers": "holes"}, "method": {"name": "Boltzmann equation at a constant relaxation time, on HSE06's bands with spin–orbit coupling", "program": "The DFT code and BoltzTraP2 26.3.1", "known_error": "In our only tests with gaps over 1 eV in r²SCAN, on three oxides and TiCoSb, whose gaps reach 2.2 eV, it fell short of all 14 measured coefficients, typically by a third. Our tests had bands that were fitted to HSE06's levels at fewer k-points."}, "notes": ["Each mass is that of one parabolic band with as many holes and the same conductivity or Seebeck coefficient.", "The values without an axis are for grains of all orientations side by side.", "While one sign of carrier conducts, the coefficient depends on how the relaxation time changes with energy, and not on its length. The second set of values has scattering in proportion to the density of states, which in doped crystals missed measurements by more, nearly always falling short, and sometimes had the wrong sign.", "Doping only moves the Fermi level in the static crystal's bands, which is crude at 10²¹ per cm³. Phonon drag and polarons are left out, and whether the crystal can be so doped or so heated isn't calculated.", "The remaining notes are on the crystal's structure and ground state.", "The gap of a halide in r²SCAN is typically 25 to 35% too narrow, by our tests."], "caution": "Some of these results are doubtful; see the notes after them.", "structure": {"cell": {"a": 7.713, "c": 7.796}, "sites": [["Rb", "3a", 0, 0, 0], ["Bi", "3b", 0, 0, 0.5], ["F", "18f", 0.0551, 0.2301, 0.6543]], "relaxed_in": "r²SCAN", "starting_structure": "a calculated one from the Materials Project"}, "values": {"net_doping_per_cm3": [1e+18, 1e+19, 1e+20, 1e+21], "seebeck_coefficient_microvolt_per_K": {"300 K": [858, 660, 461, 264], "600 K": [919, 721, 522, 324], "900 K": [954, 756, 557, 359]}, "seebeck_coefficient_with_scattering_by_density_of_states_microvolt_per_K": {"300 K": [812, 613, 416, 225], "600 K": [907, 709, 511, 314], "900 K": [950, 752, 553, 356]}, "seebeck_coefficient_by_axis_microvolt_per_K": {"a": {"300 K": [855, 656, 458, 260], "600 K": [915, 717, 518, 320], "900 K": [949, 751, 552, 354]}, "c": {"300 K": [872, 674, 475, 277], "600 K": [934, 736, 537, 339], "900 K": [969, 771, 573, 374]}}, "conductivity_over_relaxation_time_1e18_per_ohm_m_s": {"300 K": [0.0017, 0.017, 0.17, 1.6], "600 K": [0.0011, 0.011, 0.11, 1.1], "900 K": [0.00084, 0.0084, 0.084, 0.82]}, "conductivity_over_relaxation_time_by_axis_1e18_per_ohm_m_s": {"a": {"300 K": [0.0021, 0.021, 0.21, 2.0], "600 K": [0.0013, 0.013, 0.13, 1.2], "900 K": [0.00097, 0.0097, 0.097, 0.95]}, "c": {"300 K": [0.00099, 0.0099, 0.099, 0.96], "600 K": [0.0007, 0.007, 0.07, 0.68], "900 K": [0.00058, 0.0058, 0.058, 0.58]}}, "fermi_level_below_the_valence_band_top_eV": {"300 K": [-0.2, -0.14, -0.09, -0.02], "600 K": [-0.46, -0.34, -0.23, -0.1], "900 K": [-0.73, -0.56, -0.38, -0.2]}, "conductivity_mass_in_electron_masses": {"300 K": [16, 16, 16, 17], "600 K": [26, 26, 26, 27], "900 K": [34, 34, 34, 34]}, "seebeck_mass_in_electron_masses": {"300 K": [17, 17, 17, 16], "600 K": [14, 14, 13, 13], "900 K": [12, 12, 12, 12]}, "highest_power_factor_over_relaxation_time_1e10_W_per_m_K2_s": {"300 K": 11, "600 K": 11, "900 K": 11}, "doping_at_that_power_factor_per_cm3": {"300 K": 1e+21, "600 K": 1e+21, "900 K": 1e+21}, "seebeck_coefficient_at_that_power_factor_microvolt_per_K": {"300 K": 264, "600 K": 324, "900 K": 359}, "gap_of_these_bands_eV": 5.34}, "ground_state": {"method": "r²SCAN", "program": "dft", "energy_above_hull_meV_per_atom": 0, "magnetic_order": "none"}, "notes_on_the_results": {"notes": ["The holes are so heavy that they may hop rather than move in bands, which the calculation assumes.", "HSE06's levels were calculated at every k-point. A rough fit to them, from r²SCAN's bands, served only to choose the first of those k-points.", "The bands have a gap of 5.34 eV, against a gap of 3.91 eV in r²SCAN with spin–orbit coupling.", "Within 0.3 eV of their top, the valence bands have maxima at the zone-boundary point k = (0, 1, 0.5) (one valley), at the zone-boundary point k = (0, 1, 0.5) (one valley, 0.05 eV lower), at the zone-boundary point k = (0.5, 0.5, 0) (3 valleys, 0.06 eV lower), at a point near k = (0.08, −0.06, 0.76) (2 valleys, 0.19 eV lower) and further off at other points. Here k is in the reciprocal axes of the conventional cell. Valleys with a barrier of under 15 meV between them count as one. Where two bands cross, the interpolation can make the crossing look like a valley.", "The sums count the calculated bands' states within 1.2 eV of the band edges, with BoltzTraP2's limit on the Fermi function's argument (fd._FD_XMAX) set to 60. For the second set, our script finds the mean squared velocity at each energy in bins of 0.005 meV, on up to eight randomly shifted k-meshes.", "BoltzTraP2 interpolated the bands from 84 k-points that symmetry leaves distinct, and misses further points near the edges by about 2 meV. As a check, the sums were repeated with those further points in the interpolation, with other random shifts. That changes the given tables of Seebeck coefficients and conductivities by 3% or less, with a coefficient's size taken as at least 86 μV/K and at most 500.", "The highest power factor is sought among the dopings of 10¹⁷ to 10²¹ per cm³ that give the coefficient the carriers' own sign, and leave the Fermi level within 0.5 eV of the gap. At 300, 600 and 900 K it is still rising at one of those limits."]}, "run_times": {"this_property": ["r²SCAN+SOC single point with band energies, 3 runs (8 atoms, 81 k-points): from 8 s (bands at 65 k-points) to 13 s (bands at 50 k-points) on 16 vCPUs (Intel Xeon), summing to 29 s.", "r²SCAN+SOC single point with band energies (8 atoms, 81 k-points, bands at 9 k-points): 15 s on 4 vCPUs (Intel Xeon).", "Gaussian-process model of a hybrid's correction to the bands, 4 runs: 1 to 3 s each on 4 vCPUs (AMD EPYC), summing to 8 s.", "HSE06+SOC single point with band energies, 3 runs (8 atoms, 54 k-points, light settings): from 55 s (bands at 21 k-points) to 2.2 min (bands at 16 k-points) on 16 vCPUs (Intel Xeon), summing to 4.6 min.", "HSE06+SOC single point with band energies (8 atoms, 54 k-points, bands at 124 k-points, light settings): 4.1 min on 16 vCPUs (Intel Xeon).", "BoltzTraP2, band interpolation and Boltzmann transport, 2 runs (8 atoms, 14 bands): 30 s (124 irreducible k-points) and 33 s (84 irreducible k-points) on 4 vCPUs (AMD EPYC).", "BoltzTraP2, band interpolation and search for valleys (8 atoms, 14 bands, 84 irreducible k-points): 3 s on 4 vCPUs (AMD EPYC).", "Together these used 2.5 vCPU-hours."]}}